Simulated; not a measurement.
{"formula": "GdNiGe3", "space_group": "Cmmm", "property": "altermagnetism and spin splitting", "method": {"name": "r²SCAN", "program": "dft", "known_error": "Its classing of a given order agreed with a second analysis for all 137 antiferromagnets in our tests, so it is as sure as the calculated order and structure."}, "notes": ["In the calculated order, spins are opposed in all of the Gd–Gd pairs at 4.06 Å and in none at 4.09 Å. The real crystal's pattern can be another.", "The remaining notes are on the crystal's structure and ground state.", "r²SCAN can choose the wrong magnetic order in a metal."], "values": {"is_altermagnet": false, "largest_spin_moment_within_a_sphere_μB": 7.1}, "structure": {"cell": {"a": 4.088, "b": 21.544, "c": 4.104}, "sites": [["Gd", "4i", 0, 0.1685, 0], ["Ni", "4j", 0, 0.3904, 0.5], ["Ge", "4i", 0, 0.4429, 0], ["Ge", "4j", 0, 0.0572, 0.5], ["Ge", "4j", 0, 0.2838, 0.5]], "relaxed_in": "r²SCAN", "starting_structure": "a calculated one from the Materials Project"}, "ground_state": {"method": "r²SCAN", "program": "dft", "energy_above_hull_meV_per_atom": 0, "magnetic_order": "antiferromagnetic"}, "notes_on_the_results": {"notes": ["It isn't an altermagnet, since an inversion takes one spin's atoms to the other's, which makes the two spins' bands the same at every k-point. None of the orders that were searched is one."]}}